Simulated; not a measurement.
{"series": "A molecule breaks one of a surface atom's bonds (the etchant: H₂O; the proton's relay: none; the surface: Si(100)-(2×1), with one H on each dimer atom; the site: 1; the atom's end groups at first: F; the kind of bond: one to the solid; the earlier steps' gas: HF)", "what_changes": "the number of earlier steps on that atom, and where an atom has unlike bonds the one that breaks", "about": "These values are gathered from the members' own records, and the series may have further members that aren't given here. A pair of members is compared in the methods that have both. The methods disagree on it if two put it in opposite orders, each by more than any stated margin, and it's otherwise too close to tell if one is within that margin. Signs are counted likewise. A percentage is null where the mean size is within the margin. Agreement between methods doesn't show that they're right.", "quantities": [{"quantity": "the barrier from the lowest earlier minimum on the surface to the saddle, in eV", "methods_and_checks": ["Plane-wave PAW DFT on slabs in the DFT code, with no zero-point terms. A learned potential proposed the structures, r²SCAN+rVV10 converged them, and any other method is a single point on those. Where 17 saddles from the same search were set against experiments, mostly for small molecules on silicon and metals, r²SCAN+rVV10's energy from the gas was off by 0.38 eV on average (70% of their mean size), and too low in 16. Against seven measured activation energies of eliminations from silanes, halodisilanes and germanes in the gas, r²SCAN+rVV10 with zero-point terms was off by 0.18 eV on average (8%), and missed our mark on the changes between like reactions (0.28 eV off, or about 100% of their mean size). On those molecules ωB97M-V (7%) and CCSD(T) (5%) met our marks. The highest step of one atom's removal didn't predict the measured activation energies of eight whole etches of Si and SiO₂, and missed our mark. Three of those, all by halogens or their atoms, had a stage for which no path to a stable product was found, and the other five were off by 0.8 eV on average (about 80%). RPBE has no dispersion term, so can put a state that dispersion binds, as it does a large adsorbed molecule, far too high. The methods' agreement is therefore also counted without it. A value “on a cluster” is a hybrid's on the slab, corrected to the named method on a cluster that is cut from it, and so isn't independent of that hybrid's."], "members": [{"member": "0, (*Si)₂(*SiH)SiF, bond to *Si (a back bond)", "note": "Its own record lists a doubt.", "r²SCAN+rVV10": 1.4, "CCSD(T) on a cluster": 1.66, "HSE06-D3(BJ)": 1.46, "rev-vdW-DF2": 1.37, "RPBE": 1.49, "ωB97M-V": 1.55}, {"member": "0, (*Si)₂(*SiH)SiF, bond to *SiH (a dimer bond)", "note": "Its own record lists a doubt.", "r²SCAN+rVV10": 1.15, "CCSD(T) on a cluster": 1.34, "HSE06-D3(BJ)": 1.15, "rev-vdW-DF2": 1.11, "RPBE": 1.25, "ωB97M-V": 1.23}, {"member": "1, (*Si)₂SiF₂, bond to *Si (a back bond)", "note": "Its own record lists a doubt.", "r²SCAN+rVV10": 1.24, "CCSD(T) on a cluster": 1.49, "HSE06-D3(BJ)": 1.22, "rev-vdW-DF2": 1.21, "RPBE": 1.29, "ωB97M-V": 1.4}, {"member": "2, (*Si)SiF₃, bond to *Si (a back bond)", "note": "Its own record lists a doubt. Earlier steps left its group in a pit, and the value includes the relief of any strain there.", "r²SCAN+rVV10": 1.47, "CCSD(T) on a cluster": 1.72, "HSE06-D3(BJ)": 1.53, "rev-vdW-DF2": 1.49, "RPBE": 1.65, "ωB97M-V": 1.63}], "agreement": {"margin": 0.03, "all methods but CCSD(T) on a cluster and RPBE": {"on_each_member's_sign": {"agree": 4, "disagree": 0}, "on_each_pair's_order": {"agree": 6, "disagree": 0}}, "all methods": {"on_each_member's_sign": {"agree": 4, "disagree": 0}, "on_each_pair's_order": {"agree": 6, "disagree": 0}}, "HSE06-D3(BJ) against r²SCAN+rVV10": {"on_each_member's_sign": {"agree": 4, "disagree": 0}, "on_each_pair's_order": {"agree": 6, "disagree": 0}, "mean_difference": 0.025, "mean_absolute_difference_as_percent_of_the_mean_size": 2.7, "mean_absolute_difference_in_changes_between_members_as_percent_of_their_mean_size": 26.8}, "rev-vdW-DF2 against r²SCAN+rVV10": {"on_each_member's_sign": {"agree": 4, "disagree": 0}, "on_each_pair's_order": {"agree": 6, "disagree": 0}, "mean_difference": -0.02, "mean_absolute_difference_as_percent_of_the_mean_size": 2.3, "mean_absolute_difference_in_changes_between_members_as_percent_of_their_mean_size": 16.1}, "ωB97M-V against r²SCAN+rVV10": {"on_each_member's_sign": {"agree": 4, "disagree": 0}, "on_each_pair's_order": {"agree": 6, "disagree": 0}, "mean_difference": 0.138, "mean_absolute_difference_as_percent_of_the_mean_size": 10.5, "mean_absolute_difference_in_changes_between_members_as_percent_of_their_mean_size": 22.3}, "CCSD(T) on a cluster against r²SCAN+rVV10": {"on_each_member's_sign": {"agree": 4, "disagree": 0}, "on_each_pair's_order": {"agree": 6, "disagree": 0}, "mean_difference": 0.238, "mean_absolute_difference_as_percent_of_the_mean_size": 18.1, "mean_absolute_difference_in_changes_between_members_as_percent_of_their_mean_size": 18.7}, "RPBE against r²SCAN+rVV10": {"on_each_member's_sign": {"agree": 4, "disagree": 0}, "on_each_pair's_order": {"agree": 6, "disagree": 0}, "mean_difference": 0.105, "mean_absolute_difference_as_percent_of_the_mean_size": 8.0, "mean_absolute_difference_in_changes_between_members_as_percent_of_their_mean_size": 35.7}}}, {"quantity": "the largest rise on the whole way from the reactants to the products, any desorption included, in eV", "methods_and_checks": ["Plane-wave PAW DFT on slabs in the DFT code, with no zero-point terms. A learned potential proposed the structures, r²SCAN+rVV10 converged them, and any other method is a single point on those. Where 17 saddles from the same search were set against experiments, mostly for small molecules on silicon and metals, r²SCAN+rVV10's energy from the gas was off by 0.38 eV on average (70% of their mean size), and too low in 16. Against seven measured activation energies of eliminations from silanes, halodisilanes and germanes in the gas, r²SCAN+rVV10 with zero-point terms was off by 0.18 eV on average (8%), and missed our mark on the changes between like reactions (0.28 eV off, or about 100% of their mean size). On those molecules ωB97M-V (7%) and CCSD(T) (5%) met our marks. The highest step of one atom's removal didn't predict the measured activation energies of eight whole etches of Si and SiO₂, and missed our mark. Three of those, all by halogens or their atoms, had a stage for which no path to a stable product was found, and the other five were off by 0.8 eV on average (about 80%). RPBE has no dispersion term, so can put a state that dispersion binds, as it does a large adsorbed molecule, far too high. The methods' agreement is therefore also counted without it. A value “on a cluster” is a hybrid's on the slab, corrected to the named method on a cluster that is cut from it, and so isn't independent of that hybrid's."], "members": [{"member": "0, (*Si)₂(*SiH)SiF, bond to *Si (a back bond)", "note": "Its own record lists a doubt.", "r²SCAN+rVV10": 1.4, "CCSD(T) on a cluster": 1.66, "HSE06-D3(BJ)": 1.46, "rev-vdW-DF2": 1.37, "RPBE": 1.54, "ωB97M-V": 1.55}, {"member": "0, (*Si)₂(*SiH)SiF, bond to *SiH (a dimer bond)", "note": "Its own record lists a doubt.", "r²SCAN+rVV10": 1.15, "CCSD(T) on a cluster": 1.34, "HSE06-D3(BJ)": 1.15, "rev-vdW-DF2": 1.11, "RPBE": 1.3, "ωB97M-V": 1.23}, {"member": "1, (*Si)₂SiF₂, bond to *Si (a back bond)", "note": "Its own record lists a doubt.", "r²SCAN+rVV10": 1.24, "CCSD(T) on a cluster": 1.49, "HSE06-D3(BJ)": 1.22, "rev-vdW-DF2": 1.21, "RPBE": 1.46, "ωB97M-V": 1.4}, {"member": "2, (*Si)SiF₃, bond to *Si (a back bond)", "note": "Its own record lists a doubt. Earlier steps left its group in a pit, and the value includes the relief of any strain there.", "r²SCAN+rVV10": 1.47, "CCSD(T) on a cluster": 1.72, "HSE06-D3(BJ)": 1.53, "rev-vdW-DF2": 1.49, "RPBE": 1.72, "ωB97M-V": 1.63}], "agreement": {"margin": 0.03, "all methods but CCSD(T) on a cluster and RPBE": {"on_each_member's_sign": {"agree": 4, "disagree": 0}, "on_each_pair's_order": {"agree": 6, "disagree": 0}}, "all methods": {"on_each_member's_sign": {"agree": 4, "disagree": 0}, "on_each_pair's_order": {"agree": 6, "disagree": 0}}, "HSE06-D3(BJ) against r²SCAN+rVV10": {"on_each_member's_sign": {"agree": 4, "disagree": 0}, "on_each_pair's_order": {"agree": 6, "disagree": 0}, "mean_difference": 0.025, "mean_absolute_difference_as_percent_of_the_mean_size": 2.7, "mean_absolute_difference_in_changes_between_members_as_percent_of_their_mean_size": 26.8}, "rev-vdW-DF2 against r²SCAN+rVV10": {"on_each_member's_sign": {"agree": 4, "disagree": 0}, "on_each_pair's_order": {"agree": 6, "disagree": 0}, "mean_difference": -0.02, "mean_absolute_difference_as_percent_of_the_mean_size": 2.3, "mean_absolute_difference_in_changes_between_members_as_percent_of_their_mean_size": 16.1}, "ωB97M-V against r²SCAN+rVV10": {"on_each_member's_sign": {"agree": 4, "disagree": 0}, "on_each_pair's_order": {"agree": 6, "disagree": 0}, "mean_difference": 0.138, "mean_absolute_difference_as_percent_of_the_mean_size": 10.5, "mean_absolute_difference_in_changes_between_members_as_percent_of_their_mean_size": 22.3}, "CCSD(T) on a cluster against r²SCAN+rVV10": {"on_each_member's_sign": {"agree": 4, "disagree": 0}, "on_each_pair's_order": {"agree": 6, "disagree": 0}, "mean_difference": 0.238, "mean_absolute_difference_as_percent_of_the_mean_size": 18.1, "mean_absolute_difference_in_changes_between_members_as_percent_of_their_mean_size": 18.7}, "RPBE against r²SCAN+rVV10": {"on_each_member's_sign": {"agree": 4, "disagree": 0}, "on_each_pair's_order": {"agree": 6, "disagree": 0}, "mean_difference": 0.19, "mean_absolute_difference_as_percent_of_the_mean_size": 14.4, "mean_absolute_difference_in_changes_between_members_as_percent_of_their_mean_size": 35.7}}}, {"quantity": "the saddle's energy from the gas, in eV", "methods_and_checks": ["Plane-wave PAW DFT on slabs in the DFT code, with no zero-point terms. A learned potential proposed the structures, r²SCAN+rVV10 converged them, and any other method is a single point on those. Where 17 saddles from the same search were set against experiments, mostly for small molecules on silicon and metals, r²SCAN+rVV10's energy from the gas was off by 0.38 eV on average (70% of their mean size), and too low in 16. Against seven measured activation energies of eliminations from silanes, halodisilanes and germanes in the gas, r²SCAN+rVV10 with zero-point terms was off by 0.18 eV on average (8%), and missed our mark on the changes between like reactions (0.28 eV off, or about 100% of their mean size). On those molecules ωB97M-V (7%) and CCSD(T) (5%) met our marks. The highest step of one atom's removal didn't predict the measured activation energies of eight whole etches of Si and SiO₂, and missed our mark. Three of those, all by halogens or their atoms, had a stage for which no path to a stable product was found, and the other five were off by 0.8 eV on average (about 80%). RPBE has no dispersion term, so can put a state that dispersion binds, as it does a large adsorbed molecule, far too high. The methods' agreement is therefore also counted without it. A value “on a cluster” is a hybrid's on the slab, corrected to the named method on a cluster that is cut from it, and so isn't independent of that hybrid's."], "members": [{"member": "0, (*Si)₂(*SiH)SiF, bond to *Si (a back bond)", "note": "Its own record lists a doubt.", "r²SCAN+rVV10": 1.05, "CCSD(T) on a cluster": 1.31, "HSE06-D3(BJ)": 1.16, "rev-vdW-DF2": 1.07, "RPBE": 1.54, "ωB97M-V": 1.18}, {"member": "0, (*Si)₂(*SiH)SiF, bond to *SiH (a dimer bond)", "note": "Its own record lists a doubt.", "r²SCAN+rVV10": 0.8, "CCSD(T) on a cluster": 0.98, "HSE06-D3(BJ)": 0.85, "rev-vdW-DF2": 0.81, "RPBE": 1.3, "ωB97M-V": 0.86}, {"member": "1, (*Si)₂SiF₂, bond to *Si (a back bond)", "note": "Its own record lists a doubt.", "r²SCAN+rVV10": 0.98, "CCSD(T) on a cluster": 1.24, "HSE06-D3(BJ)": 1.02, "rev-vdW-DF2": 1.01, "RPBE": 1.46, "ωB97M-V": 1.13}, {"member": "2, (*Si)SiF₃, bond to *Si (a back bond)", "note": "Its own record lists a doubt. Earlier steps left its group in a pit, and the value includes the relief of any strain there.", "r²SCAN+rVV10": 1.21, "CCSD(T) on a cluster": 1.45, "HSE06-D3(BJ)": 1.31, "rev-vdW-DF2": 1.28, "RPBE": 1.72, "ωB97M-V": 1.36}], "agreement": {"margin": 0.03, "all methods but CCSD(T) on a cluster and RPBE": {"on_each_member's_sign": {"agree": 4, "disagree": 0}, "on_each_pair's_order": {"agree": 6, "disagree": 0}}, "all methods": {"on_each_member's_sign": {"agree": 4, "disagree": 0}, "on_each_pair's_order": {"agree": 6, "disagree": 0}}, "HSE06-D3(BJ) against r²SCAN+rVV10": {"on_each_member's_sign": {"agree": 4, "disagree": 0}, "on_each_pair's_order": {"agree": 6, "disagree": 0}, "mean_difference": 0.075, "mean_absolute_difference_as_percent_of_the_mean_size": 7.4, "mean_absolute_difference_in_changes_between_members_as_percent_of_their_mean_size": 20.0}, "rev-vdW-DF2 against r²SCAN+rVV10": {"on_each_member's_sign": {"agree": 4, "disagree": 0}, "on_each_pair's_order": {"agree": 6, "disagree": 0}, "mean_difference": 0.0325, "mean_absolute_difference_as_percent_of_the_mean_size": 3.2, "mean_absolute_difference_in_changes_between_members_as_percent_of_their_mean_size": 14.6}, "ωB97M-V against r²SCAN+rVV10": {"on_each_member's_sign": {"agree": 4, "disagree": 0}, "on_each_pair's_order": {"agree": 6, "disagree": 0}, "mean_difference": 0.122, "mean_absolute_difference_as_percent_of_the_mean_size": 12.1, "mean_absolute_difference_in_changes_between_members_as_percent_of_their_mean_size": 22.3}, "CCSD(T) on a cluster against r²SCAN+rVV10": {"on_each_member's_sign": {"agree": 4, "disagree": 0}, "on_each_pair's_order": {"agree": 6, "disagree": 0}, "mean_difference": 0.235, "mean_absolute_difference_as_percent_of_the_mean_size": 23.3, "mean_absolute_difference_in_changes_between_members_as_percent_of_their_mean_size": 20.0}, "RPBE against r²SCAN+rVV10": {"on_each_member's_sign": {"agree": 4, "disagree": 0}, "on_each_pair's_order": {"agree": 6, "disagree": 0}, "mean_difference": 0.495, "mean_absolute_difference_as_percent_of_the_mean_size": 49.0, "mean_absolute_difference_in_changes_between_members_as_percent_of_their_mean_size": 7.7}}}, {"quantity": "the adsorption energy, in eV", "methods_and_checks": ["Plane-wave PAW DFT on slabs in the DFT code, with no zero-point terms. A learned potential proposed the structures, r²SCAN+rVV10 converged them, and any other method is a single point on those. Where 17 saddles from the same search were set against experiments, mostly for small molecules on silicon and metals, r²SCAN+rVV10's energy from the gas was off by 0.38 eV on average (70% of their mean size), and too low in 16. Against seven measured activation energies of eliminations from silanes, halodisilanes and germanes in the gas, r²SCAN+rVV10 with zero-point terms was off by 0.18 eV on average (8%), and missed our mark on the changes between like reactions (0.28 eV off, or about 100% of their mean size). On those molecules ωB97M-V (7%) and CCSD(T) (5%) met our marks. The highest step of one atom's removal didn't predict the measured activation energies of eight whole etches of Si and SiO₂, and missed our mark. Three of those, all by halogens or their atoms, had a stage for which no path to a stable product was found, and the other five were off by 0.8 eV on average (about 80%). RPBE has no dispersion term, so can put a state that dispersion binds, as it does a large adsorbed molecule, far too high. The methods' agreement is therefore also counted without it. A value “on a cluster” is a hybrid's on the slab, corrected to the named method on a cluster that is cut from it, and so isn't independent of that hybrid's."], "members": [{"member": "0, (*Si)₂(*SiH)SiF, bond to *Si (a back bond)", "note": "Its own record lists a doubt.", "r²SCAN+rVV10": -0.35, "CCSD(T) on a cluster": -0.34, "HSE06-D3(BJ)": -0.31, "rev-vdW-DF2": -0.3, "RPBE": 0.06, "ωB97M-V": -0.37}, {"member": "0, (*Si)₂(*SiH)SiF, bond to *SiH (a dimer bond)", "note": "Its own record lists a doubt.", "r²SCAN+rVV10": -0.35, "CCSD(T) on a cluster": -0.35, "HSE06-D3(BJ)": -0.31, "rev-vdW-DF2": -0.3, "RPBE": 0.06, "ωB97M-V": -0.37}, {"member": "1, (*Si)₂SiF₂, bond to *Si (a back bond)", "note": "Its own record lists a doubt.", "r²SCAN+rVV10": -0.26, "CCSD(T) on a cluster": -0.25, "HSE06-D3(BJ)": -0.2, "rev-vdW-DF2": -0.19, "RPBE": 0.17, "ωB97M-V": -0.27}, {"member": "2, (*Si)SiF₃, bond to *Si (a back bond)", "note": "Its own record lists a doubt. Earlier steps left its group in a pit, and the value includes the relief of any strain there.", "r²SCAN+rVV10": -0.26, "CCSD(T) on a cluster": -0.27, "HSE06-D3(BJ)": -0.22, "rev-vdW-DF2": -0.22, "RPBE": 0.06, "ωB97M-V": -0.27}], "agreement": {"margin": 0.03, "all methods but CCSD(T) on a cluster and RPBE": {"on_each_member's_sign": {"agree": 4, "disagree": 0}, "on_each_pair's_order": {"agree": 4, "disagree": 0, "too_close_to_tell": 2}}, "all methods": {"on_each_member's_sign": {"agree": 0, "disagree": 4}, "on_each_pair's_order": {"agree": 2, "disagree": 0, "too_close_to_tell": 4}}, "HSE06-D3(BJ) against r²SCAN+rVV10": {"on_each_member's_sign": {"agree": 4, "disagree": 0}, "on_each_pair's_order": {"agree": 4, "disagree": 0, "too_close_to_tell": 2}, "mean_difference": 0.045, "mean_absolute_difference_as_percent_of_the_mean_size": 14.8, "mean_absolute_difference_in_changes_between_members_as_percent_of_their_mean_size": 16.7}, "rev-vdW-DF2 against r²SCAN+rVV10": {"on_each_member's_sign": {"agree": 4, "disagree": 0}, "on_each_pair's_order": {"agree": 4, "disagree": 0, "too_close_to_tell": 2}, "mean_difference": 0.0525, "mean_absolute_difference_as_percent_of_the_mean_size": 17.2, "mean_absolute_difference_in_changes_between_members_as_percent_of_their_mean_size": 25.0}, "ωB97M-V against r²SCAN+rVV10": {"on_each_member's_sign": {"agree": 4, "disagree": 0}, "on_each_pair's_order": {"agree": 4, "disagree": 0, "too_close_to_tell": 2}, "mean_difference": -0.015, "mean_absolute_difference_as_percent_of_the_mean_size": 4.9, "mean_absolute_difference_in_changes_between_members_as_percent_of_their_mean_size": 11.1}, "CCSD(T) on a cluster against r²SCAN+rVV10": {"on_each_member's_sign": {"agree": 4, "disagree": 0}, "on_each_pair's_order": {"agree": 4, "disagree": 0, "too_close_to_tell": 2}, "mean_difference": 0.0025, "mean_absolute_difference_as_percent_of_the_mean_size": 2.5, "mean_absolute_difference_in_changes_between_members_as_percent_of_their_mean_size": 19.4}, "RPBE against r²SCAN+rVV10": {"on_each_member's_sign": {"agree": 0, "disagree": 4}, "on_each_pair's_order": {"agree": 2, "disagree": 0, "too_close_to_tell": 4}, "mean_difference": 0.393, "mean_absolute_difference_as_percent_of_the_mean_size": 128.7, "mean_absolute_difference_in_changes_between_members_as_percent_of_their_mean_size": 91.7}}}, {"quantity": "the reaction energy, in eV", "methods_and_checks": ["Plane-wave PAW DFT on slabs in the DFT code, with no zero-point terms. A learned potential proposed the structures, r²SCAN+rVV10 converged them, and any other method is a single point on those. Where 17 saddles from the same search were set against experiments, mostly for small molecules on silicon and metals, r²SCAN+rVV10's energy from the gas was off by 0.38 eV on average (70% of their mean size), and too low in 16. Against seven measured activation energies of eliminations from silanes, halodisilanes and germanes in the gas, r²SCAN+rVV10 with zero-point terms was off by 0.18 eV on average (8%), and missed our mark on the changes between like reactions (0.28 eV off, or about 100% of their mean size). On those molecules ωB97M-V (7%) and CCSD(T) (5%) met our marks. The highest step of one atom's removal didn't predict the measured activation energies of eight whole etches of Si and SiO₂, and missed our mark. Three of those, all by halogens or their atoms, had a stage for which no path to a stable product was found, and the other five were off by 0.8 eV on average (about 80%). RPBE has no dispersion term, so can put a state that dispersion binds, as it does a large adsorbed molecule, far too high. The methods' agreement is therefore also counted without it. A value “on a cluster” is a hybrid's on the slab, corrected to the named method on a cluster that is cut from it, and so isn't independent of that hybrid's."], "members": [{"member": "0, (*Si)₂(*SiH)SiF, bond to *Si (a back bond)", "note": "Its own record lists a doubt.", "r²SCAN+rVV10": -0.44, "CCSD(T) on a cluster": -0.38, "HSE06-D3(BJ)": -0.26, "rev-vdW-DF2": -0.34, "RPBE": 0.13, "ωB97M-V": -0.48}, {"member": "0, (*Si)₂(*SiH)SiF, bond to *SiH (a dimer bond)", "note": "Its own record lists a doubt.", "r²SCAN+rVV10": -1.15, "CCSD(T) on a cluster": -1.17, "HSE06-D3(BJ)": -0.99, "rev-vdW-DF2": -1.01, "RPBE": -0.46, "ωB97M-V": -1.23}, {"member": "1, (*Si)₂SiF₂, bond to *Si (a back bond)", "note": "Its own record lists a doubt.", "r²SCAN+rVV10": -0.87, "CCSD(T) on a cluster": -0.88, "HSE06-D3(BJ)": -0.71, "rev-vdW-DF2": -0.73, "RPBE": -0.26, "ωB97M-V": -0.94}, {"member": "2, (*Si)SiF₃, bond to *Si (a back bond)", "note": "Its own record lists a doubt. Earlier steps left its group in a pit, and the value includes the relief of any strain there.", "r²SCAN+rVV10": -1.13, "CCSD(T) on a cluster": -1.17, "HSE06-D3(BJ)": -0.96, "rev-vdW-DF2": -1.03, "RPBE": -1.45, "ωB97M-V": -1.12}], "agreement": {"margin": 0.03, "all methods but CCSD(T) on a cluster and RPBE": {"on_each_member's_sign": {"agree": 4, "disagree": 0}, "on_each_pair's_order": {"agree": 5, "disagree": 0, "too_close_to_tell": 1}}, "all methods": {"on_each_member's_sign": {"agree": 3, "disagree": 1}, "on_each_pair's_order": {"agree": 5, "disagree": 1}}, "HSE06-D3(BJ) against r²SCAN+rVV10": {"on_each_member's_sign": {"agree": 4, "disagree": 0}, "on_each_pair's_order": {"agree": 5, "disagree": 0, "too_close_to_tell": 1}, "mean_difference": 0.167, "mean_absolute_difference_as_percent_of_the_mean_size": 18.7, "mean_absolute_difference_in_changes_between_members_as_percent_of_their_mean_size": 2.9}, "rev-vdW-DF2 against r²SCAN+rVV10": {"on_each_member's_sign": {"agree": 4, "disagree": 0}, "on_each_pair's_order": {"agree": 5, "disagree": 0, "too_close_to_tell": 1}, "mean_difference": 0.12, "mean_absolute_difference_as_percent_of_the_mean_size": 13.4, "mean_absolute_difference_in_changes_between_members_as_percent_of_their_mean_size": 6.7}, "ωB97M-V against r²SCAN+rVV10": {"on_each_member's_sign": {"agree": 4, "disagree": 0}, "on_each_pair's_order": {"agree": 5, "disagree": 0, "too_close_to_tell": 1}, "mean_difference": -0.045, "mean_absolute_difference_as_percent_of_the_mean_size": 5.6, "mean_absolute_difference_in_changes_between_members_as_percent_of_their_mean_size": 12.6}, "CCSD(T) on a cluster against r²SCAN+rVV10": {"on_each_member's_sign": {"agree": 4, "disagree": 0}, "on_each_pair's_order": {"agree": 5, "disagree": 0, "too_close_to_tell": 1}, "mean_difference": -0.0025, "mean_absolute_difference_as_percent_of_the_mean_size": 3.6, "mean_absolute_difference_in_changes_between_members_as_percent_of_their_mean_size": 13.0}, "RPBE against r²SCAN+rVV10": {"on_each_member's_sign": {"agree": 3, "disagree": 1}, "on_each_pair's_order": {"agree": 5, "disagree": 0, "too_close_to_tell": 1}, "mean_difference": 0.387, "mean_absolute_difference_as_percent_of_the_mean_size": 61.0, "mean_absolute_difference_in_changes_between_members_as_percent_of_their_mean_size": 128.5}}}]}